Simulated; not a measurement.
{"formula": "CuCr2O5", "space_group": "C2/c", "property": "electric field gradients and quadrupole couplings", "method": {"name": "r²SCAN+U (U = 3 eV on Cu and 1 eV on Cr)", "program": "dft", "known_error": "In our tests on 74 crystals, none a known magnet or with a U, 83 quadrupole couplings lay typically 10% from the measured ones, but small ones can be far off, and in four salts with nearly degenerate d orbitals Fe's Mössbauer splittings were mostly 1.6 to 3 times too large."}, "notes": ["The gradients are for atoms at rest. Vzz is the tensor's principal value of largest size. A coupling is the size of eQVzz/h, for the isotope's tabulated quadrupole moment Q (Stone, IAEA, INDC(NDS)-0833, 2021). A site's number counts its element's sites in the structure's order.", "The gradients are those of the magnetic state, whose order, uneven filling of the orbitals or slight distortion can give a site a gradient or an asymmetry that the structure's symmetry forbids. Where it makes a site's atoms differ, the largest is given. An NQR line leaves out the hyperfine field of that order, which would split it.", "The remaining notes are on the crystal's structure and ground state.", "In our tests on ten oxides and oxychlorides of divalent Cu, the gap in r²SCAN with a U missed measured ones by 0.4 eV on average, and was from 1.0 too narrow to 0.4 too wide.", "r²SCAN+U can choose the wrong magnetic order, or give one to a crystal that really has none."], "caution": "Some of these results are doubtful; see the notes after them.", "values": {"sites": {"Cu": {"Vzz_1e21_V_per_m2": -7.85, "asymmetry": 0.5, "Vzz_axis": "at 74° to its shortest bond (to O)", "isotope": "63Cu", "quadrupole_coupling_size_MHz": 41.8, "highest_NQR_line_MHz": 21.7}, "Cr": {"Vzz_1e21_V_per_m2": -3.24, "asymmetry": 1.0, "isotope": "53Cr", "quadrupole_coupling_size_MHz": 11.8, "highest_NQR_line_MHz": 6.79}, "O1": {"Vzz_1e21_V_per_m2": -2.55, "asymmetry": 0.23, "isotope": "17O", "quadrupole_coupling_size_MHz": 1.58, "highest_NQR_line_MHz": 0.469}, "O2": {"Vzz_1e21_V_per_m2": -5.96, "asymmetry": 0.56, "isotope": "17O", "quadrupole_coupling_size_MHz": 3.69, "highest_NQR_line_MHz": 1.05}, "O3": {"Vzz_1e21_V_per_m2": -3.57, "asymmetry": 0.68, "isotope": "17O", "quadrupole_coupling_size_MHz": 2.21, "highest_NQR_line_MHz": 0.616}}}, "structure": {"cell": {"a": 10.276, "b": 4.888, "c": 6.99, "beta": 115.53}, "sites": [["Cu", "4a", 0, 0, 0], ["Cr", "8f", 0.1865, 0.4989, 0.3739], ["O", "4e", 0, 0.3946, 0.25], ["O", "8f", 0.1351, 0.1574, 0.9379], ["O", "8f", 0.1961, 0.3076, 0.6304]], "relaxed_in": "r²SCAN+U (U = 3 eV on Cu and 1 eV on Cr)", "starting_structure": "a calculated one from the Open Quantum Materials Database"}, "ground_state": {"method": "r²SCAN+U", "program": "dft", "energy_above_hull_meV_per_atom": 124, "magnetic_order": "ferrimagnetic"}, "notes_on_the_results": {"notes": ["By Löwdin's projections, Cu's d orbitals hold 9.33 electrons, and dxy + dx²−y² − (dxz + dyz)/2 − dz² is −0.42, with z along the axis of Vzz. These counts move charge from anions to cations, so they compare only between sites with like neighbours, and to about 0.03 electron. A positive imbalance makes Vzz more positive, but uneven p orbitals, which aren't counted, often outweigh it.", "Where the asymmetry is near 1, Vzz's sign and axis say little.", "The remaining notes are on the crystal's structure and ground state.", "The electrons with a U may settle in several states, and this is the lowest that a search found in this cell."]}, "run_times": {"this_property": ["r²SCAN+U single point with electric field gradients (16 atoms, 240 k-points, spin-polarised): 24 s on 16 vCPUs (AMD EPYC).", "r²SCAN+U single point (16 atoms, 240 k-points, spin-polarised): 23 s on 16 vCPUs (AMD EPYC).", "Together these used 13 vCPU-minutes."]}}